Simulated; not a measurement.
{"formula": "Sr3As14", "space_group": "P2_1/c", "property": "refractive index and optical absorption", "method": {"name": "r²SCAN+rVV10 by independent particles, moved to HSE06's gap, without excitons, local fields, phonons or spin–orbit coupling", "program": "dft", "known_error": "In our tests on 54 crystals with direct gaps over 1.2 eV, it missed the refractive index measured below the gap by 3% on average, while Abbe numbers were about a quarter too high, and absorption near the edge was often only half the measured."}, "notes": ["Local fields, which are strong in a molecule or a molecular ion, would lower the index most along its bonds, and can halve the birefringence.", "The onsets share the error of HSE06's gap. In our tests on 150 semiconductors to which it gave 1 to 4 eV, HSE06 missed the measured gap by 0.3 eV on average, and was up to about 1 eV too narrow in ionic ones.", "Coordinates of k are in the reciprocal axes of the conventional cell.", "The remaining notes are on the crystal's structure and ground state.", "The gap in r²SCAN+rVV10 is typically 20 to 30% too narrow, by our tests."], "caution": "Some of these results are doubtful; see the notes after them.", "values": {"refractive_index_at_long_wavelengths": 3.35, "electronic_permittivity": 11.2, "refractive_index_at_589_nm": 4.4, "refractive_index_at_589_nm_by_polarisation": {"at 20° from c": 4.25, "along b": 4.36, "at 54° from a": 4.6}, "birefringence_at_long_wavelengths": 0.182, "birefringence_at_589_nm": 0.352, "abbe_number": null, "onset_of_direct_absorption_at_1_per_μm_eV": 1.82, "onset_above_band_gap_eV": 0.19, "onset_of_direct_absorption_at_10_per_μm_eV": 2.04, "direct_absorption_at_589_nm_per_μm": 14, "efficiency_of_an_ideal_solar_cell_0.5_μm_thick_by_direct_absorption_percent": 23.6}, "structure": {"cell": {"a": 6.688, "b": 13.432, "c": 11.88, "beta": 123.93}, "sites": [["Sr", "2a", 0, 0, 0], ["Sr", "4e", 0.1994, 0.1627, 0.3796], ["As", "4e", 0.0228, 0.1418, 0.6368], ["As", "4e", 0.2509, 0.2222, 0.1298], ["As", "4e", 0.2725, 0.5097, 0.1859], ["As", "4e", 0.3002, 0.0773, 0.8757], ["As", "4e", 0.342, 0.7136, 0.7209], ["As", "4e", 0.3518, 0.6809, 0.5223], ["As", "4e", 0.4008, 0.5504, 0.8263]], "relaxed_in": "r²SCAN+rVV10", "starting_structure": "a guess, made by putting other elements into another crystal's structure, and relaxing or resizing it with learned potentials"}, "ground_state": {"method": "r²SCAN+rVV10", "program": "dft", "energy_above_hull_meV_per_atom": 24, "magnetic_order": "none"}, "notes_on_the_results": {"notes": ["Every transition is moved up by 0.35 eV, which makes the least direct gap 1.74 eV, as in HSE06. The band gap in HSE06 is 1.63 eV, and without phonons nothing is absorbed between the two.", "The transition across r²SCAN+rVV10's least direct gap, at a point near k = (0.46, 0, −0.19), is weak: its Kane energy 2|p|²/m is 0.02 eV, as a mean over polarisations. The first transition at that point whose mean Kane energy is 1 eV or more lies 0.82 eV higher.", "Some polarisation reaches 1 per μm at 1.78 eV, and at 1.91 eV all of them do, a spread of 0.12 eV. The first polarisation lies at 54° from c and the last along b, 90° apart.", "Up to 9 eV, the mean ε₂, smoothed by 0.1 eV, has a peak of 15 at 4.0 eV.", "Light of 589 nm lies above the direct gap, so the index there is the real part of a complex one, which we haven't tested and which can change fast with the wavelength. The mean index rises by 0.0516 from 656 to 486 nm, for an Abbe number of 65.9, which doesn't count, since the crystal absorbs at or near those wavelengths.", "Sunlight (AM1.5G) offers 24.6 mA/cm² above the band gap of 1.63 eV, of which a film 500 nm thick on a mirror, with no reflection at its front, absorbs 19.3 by direct transitions. With only the radiative loss of a perfect absorber with that gap, a film's efficiency would be 23.6%."]}, "run_times": {"this_property": ["HSE06 single point with band energies (34 atoms, 12 k-points, bands at 11 k-points): 69 s on 32 vCPUs (Intel Xeon).", "r²SCAN+rVV10 single point with independent-particle optics (34 atoms, 24 k-points, 429 bands, k·p interpolation between the k-points): 89 s on 16 vCPUs (Intel Xeon).", "r²SCAN+rVV10 single point with independent-particle optics (34 atoms, 24 k-points, 1 k-point for the optics, 81 empty bands): 40 s on 16 vCPUs (AMD EPYC).", "Together these used 71 vCPU-minutes."]}}